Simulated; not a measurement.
{"formula": "BaWO4", "space_group": "I4_1/a", "property": "dielectric response", "method": {"name": "r²SCAN perturbation theory, at 0 K", "program": "dft", "known_error": "In our tests against measurements, in r²SCAN, electronic permittivities under 5, in transition metals' compounds, were typically 10% off (4 crystals), and static ones under 20 were 4% off (85, mostly measured at room temperature)."}, "notes": ["The indices and the reflectance, at normal incidence, hold well below the gap and above the vibrations, and the polarisability is by Clausius and Mossotti's relation.", "Tensors have x along a and y in the plane of a and b, and a Born tensor is that of the atom at its site's listed position, with a row for each direction of the field.", "The listed frequencies are harmonic, at Γ and transverse, with each degenerate set given once. Stability away from Γ wasn't calculated.", "The values leave out spin–orbit coupling.", "The remaining notes are on the crystal's structure and ground state.", "In a wide-gap oxide of Ti, V, Nb, Ta, Mo or W, the gap in r²SCAN is typically 0 to 15% below the measured edge of absorption, by our tests."], "values": {"static_permittivity": 8.69, "electronic_permittivity": 3.27, "ionic_permittivity": 5.42, "refractive_index": 1.81, "principal_refractive_indices": [1.807, 1.807, 1.807], "birefringence": 0.0, "reflectance_below_the_gap": 0.083, "electronic_polarisability_Å3_per_formula_unit": 10.4, "static_permittivity_tensor": [[9.23, 0, 0], [0, 9.23, 0], [0, 0, 7.6]], "electronic_permittivity_tensor": [[3.27, 0, 0], [0, 3.27, 0], [0, 0, 3.27]], "born_charges_e": [{"site": "Ba", "mean": 2.99, "tensor": [[3.02, -0.1, 0], [0.1, 3.02, 0], [0, 0, 2.95]]}, {"site": "W", "mean": 4.02, "tensor": [[3.98, 0.12, 0], [-0.12, 3.98, 0], [0, 0, 4.11]]}, {"site": "O", "mean": -1.75, "tensor": [[-1.38, 0.71, -0.43], [0.72, -2.12, 0.89], [-0.38, 0.92, -1.77]]}], "infrared_active_frequencies_cm-1": [102, 115, 134, 268, 302, 377, 806, 811], "permittivity_that_each_adds": [2.6, 0.87, 0.53, 0.29, 0.37, 0.05, 0.23, 0.49], "other_optical_frequencies_cm-1": [62, 77, 101, 131, 156, 194, 206, 328, 331, 348, 352, 385, 799, 833, 937, 938], "highest_polar_longitudinal_frequency_cm-1": 901}, "measured": ["The measured highest Raman-active phonon that isn't an LO mode is 926 cm⁻¹, the highest Raman-active mode, at room temperature, by Raman scattering, on a single crystal (Manjón et al., arXiv:cond-mat/0605647, 2006).", "The measured static permittivity is 8.4, by microwave dielectric measurement, on a dense ceramic (Cheng et al., Journal of Alloys and Compounds, 2013).", "A measured frequency includes anharmonicity, which a harmonic one leaves out, and a mode that the measurement doesn't see can lie higher.", "A static permittivity can change greatly with temperature where a phonon is soft.", "Measured: highest zone-centre phonon 925 cm⁻¹ (spontaneous Raman).", "Measured: highest zone-centre phonon 924 cm⁻¹ (scheelite, tetragonal, powder, Raman).", "Measured: highest zone-centre phonon 926 cm⁻¹ (scheelite, single crystal, 300 K, Raman scattering).", "Measured: refractive index 1.84 (tetragonal, at 1064 nm).", "Measured: static permittivity 8.1 (scheelite, ceramic, microwave frequency).", "Measured: static permittivity 8.2 (ceramic, microwave)."], "structure": {"origin_choice": 2, "cell": {"a": 5.644, "c": 12.687}, "sites": [["Ba", "4a", 0, 0.25, 0.125], ["W", "4b", 0, 0.25, 0.625], ["O", "16f", 0.125, 0.0196, 0.7036]], "relaxed_in": "r²SCAN", "starting_structure": "a calculated one from the Materials Project"}, "ground_state": {"method": "r²SCAN", "program": "dft", "energy_above_hull_meV_per_atom": 0, "magnetic_order": "none"}, "notes_on_the_results": {"notes": ["Of the 5.42 that the ions add to the mean permittivity, 2.60 comes from the vibration at 102 cm⁻¹ (kinetic energy 50% O, 39% Ba and 11% W), 0.87 from that at 115 cm⁻¹ (63% Ba and 31% W) and 0.53 from that at 134 cm⁻¹ (58% O, 25% Ba and 17% W). The polar vibrations' mean frequency, weighted by what each adds and taken over inverse squares, is 124 cm⁻¹.", "The lowest optical vibration's kinetic energy is 73% W, 15% O and 12% Ba, and the highest one's 100% O.", "The structure's symmetry forbids piezoelectricity."]}, "run_times": {"this_property": ["r²SCAN DFPT Γ-point phonons, permittivity and Born charges with their ground state (12 atoms, 4×4×4 k-mesh): 1.8 min on 16 vCPUs (Intel Xeon)."]}}